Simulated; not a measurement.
{"formula": "C8H8Cu2N8", "space_group": "P2_1/c", "property": "point defect", "of": {"defect": "C vacancy", "site": ["C", "4e", 0.4382, 0.5622, 0.8049]}, "method": {"name": "r²SCAN+rVV10 supercell at one k-point, searched from several starting structures in PBEsol, corrected for its size, and set against HSE06's band edges", "program": "VASP 6.6.1, with our DFT code for the band edges and the permittivity, and pydefect 0.10.1 for the correction"}, "notes": ["The remaining notes are on the crystal's structure and ground state.", "The gap in r²SCAN+rVV10 is typically 20 to 30% too narrow, by our tests."], "caution": "Some of these results are doubtful; see the notes after them.", "values": {"host_band_gap_eV": 4.09, "stable_charges": [0, -1], "transition_levels": [{"charges": "0/-1", "above_valence_band_eV": 2.13, "below_conduction_band_eV": 1.96}], "formation_energy_with_fermi_level_at_valence_band_top_eV": {"+2": 1.87, "+1": 2.01, "0": 1.56, "-1": 3.69, "-2": 8.03}, "formation_energy_with_fermi_level_in_mid_gap_eV": 1.56, "growth_for_these_energies": {"chemical_potentials_from_elements_at_0_K_eV": {"C": 0.0}, "in_equilibrium_with": ["the phases into which the crystal would decompose, in its place", "elemental C", "solid C₃H₆N₆"]}, "unpaired_electrons": {"0": 0, "-1": 1}, "capture_of_a_carrier": {"charge_before": -1, "captures": "hole", "zero_phonon_line_eV": 2.13, "relaxation_energy_eV": 0.38, "mean_phonon_energy_meV": 120, "huang_rhys_factor": null, "classical_barrier_to_nonradiative_capture_eV": 2.04, "emission_peak_if_radiative_eV": 1.75, "emission_width_at_300_K_eV": 0.5}}, "structure": {"cell": {"a": 5.961, "b": 12.711, "c": 8.429, "beta": 118.93}, "sites": [["Cu", "4e", 0.038, 0.1526, 0.4962], ["C", "4e", 0.0302, 0.0286, 0.0878], ["C", "4e", 0.0597, 0.2461, 0.3364], ["C", "4e", 0.4382, 0.5622, 0.8049], ["C", "4e", 0.479, 0.1013, 0.2545], ["N", "4e", 0.0555, 0.2013, 0.7207], ["N", "4e", 0.2914, 0.5657, 0.1319], ["N", "4e", 0.304, 0.0234, 0.2118], ["N", "4e", 0.3176, 0.0388, 0.6004], ["H", "4e", 0.0227, 0.6115, 0.4368], ["H", "4e", 0.0694, 0.0083, 0.8468], ["H", "4e", 0.3504, 0.637, 0.8017], ["H", "4e", 0.4294, 0.1803, 0.202]], "relaxed_in": "r²SCAN+rVV10", "starting_structure": "a measured one from the Crystallography Open Database"}, "ground_state": {"method": "r²SCAN+rVV10", "program": "our DFT code", "energy_above_hull_meV_per_atom": 247, "magnetic_order": "none"}, "notes_on_the_results": {"notes": ["Charges from +2 to −2 were calculated, in a supercell of 104 atoms whose images lie 8.4 Å apart. There, at one mean-value k-point, away from Γ, VASP relaxed 18 defect structures with PBEsol, and then, with r²SCAN+rVV10, the best at each charge that the defect held. A relaxation stops, often at its first step in the second functional, once it is predicted to gain under 4 meV more in the first or 8 meV in the second, and that gain is counted. One that runs out of steps may have up to 50 meV left. The size correction (after Kumagai and Oba) uses a static permittivity of 3.6 to 3.9 by axis. Of two sites it is on the one that is lowest at a charge of 0, by 1.54 eV in PBEsol. Its other charges were started only there, and on another site its levels may differ. Of the four sites that C has, only three were calculated.", "Aligned by the mean electrostatic potential, HSE06's valence-band top lies 0.82 eV below r²SCAN+rVV10's, and its conduction-band bottom 0.51 eV above r²SCAN+rVV10's, whose gap is 2.76 eV with the supercell's settings. Unless it is said below, a deep level stays put while those edges move, so its depth changes by that edge's shift.", "No positive state was found to be stable in the gap (though the crossing (+2/0) lies only 0.16 eV inside the valence band).", "At a charge of 0, one H atom nearby moves 1.3 Å, into the empty site, and then has 1 N at 1.05 Å. At a charge of −1, with one unpaired electron and 62% of the atoms' spin on two N, one H atom nearby moves 1.4 Å, into the empty site, and then has 1 N at 1.04 Å.", "At a charge of +2 it or the atoms near it can rearrange, but the best such structure that was found misses being stable by 0.31 eV where it comes nearest: one H atom nearby moves 1.1 Å, into the empty site, and then has 1 N at 1.03 Å.", "By these energies the crystal can't form from H₂ and N₂ at 1000 K and 1 bar (−0.71 eV for H and −1.03 eV for N), so, of the growths that its competing phases allow, the one that needs the least of those gases is taken, whether or not it is the best. These energies put the crystal 247 meV per atom above its competing phases of other formulas, so it is taken as level with them, which narrows the chemical potentials' range or fixes them.", "At a charge of −1 the defect can capture a hole from the valence-band top, which frees 2.13 eV. The atoms then move, by 3.2 amu^½ Å in mass-weighted distance, and give 0.38 eV to phonons, so the emission peaks at 1.75 eV. Of that relaxation, 0.10 eV is the correction for the cell's size, mostly for the ions' polarisation beyond it. The motion and its forces are only those within the cell. By the forces that set off that motion, the phonons' mean energy is 120 meV, and so the Huang–Rhys factor is 3.1. That makes the band 0.50 eV wide at half its height in the cold, and 0.50 eV at 300 K. The two states' parabolas cross 2.0 eV up, which is the classical barrier to capture without light. Any error in HSE06's gap passes into these energies. Stiff modes rule the phonons' mean energy, and far softer ones the atoms' motion, so that Huang–Rhys factor can't be trusted. The hole is taken from its band's edge, though by this method it first traps itself in this crystal, by 0.20 eV, which would lower the zero-phonon line by as much. In our tests in GaN, this method's emission peaks were 0.15 to 0.9 eV too low.", "It didn't settle on every site, so a lower one may have been missed.", "With the Fermi level less than 0.40 eV below the conduction-band bottom its energy is below zero, so it would form until it had pushed the Fermi level back. No growth is in equilibrium with so unstable a crystal. Its own atoms' chemical potentials are on average 0.25 eV higher than those that are used, and one element's may be many times that, which would shift the formation energies, but not the levels.", "At a charge of +1, where it isn't stable, the last carriers may be the band's own, which only so small a cell holds near the defect. The size correction reaches 2.0 eV, so the energy at a charge of −2 is less sure. Only the nearest neighbours are listed, so longer bonds may be left out. HSE06 often makes so wide a gap too narrow, by a few tenths of an eV or, in the widest, by over 2 eV, so levels may lie further from one edge or both than is given, and one just inside the true gap may be missed. The edges' error also passes into the formation energies of charged states, and of those with a shallow or localised carrier."], "on_the_method": {"known_error": "This sort of defect wasn't checked systematically, but donors' levels deeper than 0.1 eV were 0.4 eV from measured ones on average, and anion vacancies' 0.6 eV; formation energies were 0.5 eV off for Schottky and Frenkel pairs, nearly all in halides, and a like calculation of neutral oxygen vacancies was 0.8 eV off."}}, "run_times": {"this_property": ["Our DFT code, r²SCAN single point, 2 runs (52 atoms): 8 s (24 k-points) and 11 s (90 k-points) on 16 vCPUs (AMD EPYC).", "Our DFT code, r²SCAN single point with band energies, 3 runs (52 atoms): from 10 s (24 k-points, bands at 22 k-points) to 23 s (24 k-points, bands at 60 k-points) on 16 vCPUs (AMD EPYC), summing to 43 s.", "Our DFT code, HSE06 single point with band energies (52 atoms, 24 k-points, bands at 4 k-points): 3.0 min on 32 vCPUs (AMD EPYC).", "Our DFT code, r²SCAN DFPT Γ-point phonons, permittivity and Born charges with their ground state (52 atoms, 40 k-points, further k-points of its own for the field's response): 3.8 min on 16 vCPUs (AMD EPYC).", "pydefect, finite-size charge corrections, 18 runs: 2 to 3 s each on 4 vCPUs, summing to 45 s.", "Its runs, timed or not, include those on the perfect crystal, and any on an element, but not those behind its hull of competing phases."]}}